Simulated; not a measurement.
{"formula": "TlSbS2", "space_group": "P-1", "property": "the gap and the moments in a hybrid functional", "method": {"name": "a hybrid functional, starting from the crystal as relaxed in r²SCAN+rVV10", "program": "dft", "settings": {"hybrid": "r2SCAN0"}, "run_in": "r²SCAN0", "as_run": ["The DFT code calculated the crystal as relaxed in r²SCAN+rVV10, with no atom moved, in r²SCAN0, which has 25% exact exchange at every range, with the rest of exchange and correlation from r²SCAN."], "in_general": "Bands and any moments are made self-consistent in the hybrid from the ground state's magnetic order, with atoms held and without spin–orbit coupling. The less a crystal screens, the more exact exchange it needs. In our tests against 125 nonmagnetic solids' measured gaps, HSE06 was mostly nearer where PBE0 gave under 5 eV, which averaged 0.5 too wide. PBE0 was nearer above. Beyond 6.5 eV both fell short. The DFT code gives the levels and the moments, and our own scripts find the band edges among them.", "caveats": ["Spin–orbit coupling, which is left out, may narrow this gap. In our tests on 202 insulators with thallium, pooled over methods from PBE and r²SCAN to hybrids and G₀W₀, it took 0.15 eV off the gap in the median, and up to 1.0."]}, "notes": ["The DFT code calculated the crystal as relaxed in r²SCAN+rVV10, with no atom moved, in r²SCAN0, which has 25% exact exchange at every range, with the rest of exchange and correlation from r²SCAN."], "values": {"band_gap_by_r²SCAN0_in_eV": 2.68}, "structure": {"cell": {"a": 6.148, "b": 6.319, "c": 11.78, "alpha": 101.37, "beta": 97.6, "gamma": 104.03}, "sites": [["Tl", "2i", 0.0606, 0.3087, 0.1613], ["Tl", "2i", 0.3987, 0.7169, 0.5841], ["Sb", "2i", 0.095, 0.2168, 0.6556], ["Sb", "2i", 0.468, 0.7854, 0.0939], ["S", "2i", 0.0877, 0.1824, 0.4058], ["S", "2i", 0.1271, 0.2134, 0.8803], ["S", "2i", 0.4863, 0.8125, 0.8613], ["S", "2i", 0.499, 0.7795, 0.3251]], "relaxed_in": "r²SCAN+rVV10", "starting_structure": "a measured one from the Crystallography Open Database"}, "notes_on_the_results": {"notes": ["Band gap (r²SCAN0): 2.68 eV, indirect, from a point near k = (−0.43, 0.15, 0.15) to a point near k = (−0.46, 0.06, 0.21). At their nearest, the two edges' k-points lie 0.10 Å⁻¹ apart. The least direct gap is 2.70 eV, at a point near k = (−0.44, 0.13, 0.18). Spin–orbit coupling, which is left out, may narrow this gap. In our tests on 202 insulators with thallium, pooled over methods from PBE and r²SCAN to hybrids and G₀W₀, it took 0.15 eV off the gap in the median, and up to 1.0. r²SCAN+rVV10's own gap is 1.50 eV, and its least direct gap is 1.52 eV. Here k is in the reciprocal axes of the conventional cell."]}, "run_times": {"this_calculation": ["r²SCAN0 single point with band energies (16 atoms, 50 k-points, bands at 11 k-points): 60 s on 32 vCPUs (Intel Xeon)."]}}